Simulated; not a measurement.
{"formula": "RuGe", "space_group": "Pm-3m", "property": "Bader charges", "method": {"name": "r²SCAN, with Bader's analysis of the density", "program": "our DFT code", "known_error": "In our tests on over 100 crystals, our DFT code's and VASP's mean charges of an element differed by 0.01 e in the median, and by about 0.3 e at most, in perchlorates, where our DFT code's match a calculation with all the electrons."}, "notes": ["A Bader charge is not an oxidation state: in a salt it's usually smaller, and in an alloy it also counts how the atoms share the space.", "Our own script averages the atoms' charges, and gives any maximum of the density on a bond between two like atoms of a non-metal or metalloid to those atoms.", "Electrons between the atoms, as in an electride, count as an atom's unless the density has a maximum there."], "caution": "The crystal's structure or ground state is in some doubt; see the notes after the results.", "structure": {"cell": {"a": 3.009}, "sites": [["Ru", "1a", 0, 0, 0], ["Ge", "1b", 0.5, 0.5, 0.5]], "relaxed_in": "r²SCAN", "starting_structure": "a calculated one from the Open Quantum Materials Database"}, "values": {"mean_charges_e": {"Ru": -0.38, "Ge": 0.38}, "mean_basin_volumes_Å3": {"Ru": 15.2, "Ge": 12.1}}, "ground_state": {"method": "r²SCAN", "program": "our DFT code", "energy_above_hull_meV_per_atom": 57, "magnetic_order": "none"}, "notes_on_the_results": {"notes": ["The remaining notes are on the crystal's structure and ground state.", "Another structure of this formula, one from the Materials Project in space group P2_13, lies 50 meV per atom below the crystal."]}, "run_times": {"this_property": ["Our DFT code, r²SCAN single point with Bader charges (2 atoms, 8,788 k-points): 6 s on 4 vCPUs (AMD EPYC)."]}}